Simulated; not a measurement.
{"formula": "Ag2BeSiS4", "space_group": "I-4", "property": "lattice thermal conductivity", "of": {"temperature_K": 600}, "method": {"name": "the phonons' Boltzmann equation with three-phonon, four-phonon and isotope scattering, and wave-like tunnelling between branches, on forces from r²SCAN", "program": "The DFT code, phono3py 4.13 and FourPhonon 1.3, with our own scripts for the force constants", "known_error": "In our tests near 300 K, some in PBEsol, crystals that were too anharmonic for this method or had imaginary modes came out at 0.3 to 4 times the measured value."}, "notes": ["The crystal is taken as perfectly ordered, and any mixing of its elements on one kind of site, as in a solid solution, would usually lower the conductivity, and greatly if their masses differ widely.", "An element's sites are numbered in the order in which the structure lists them.", "Wavevectors q are in the reciprocal axes of the conventional cell.", "The remaining notes are on the crystal's structure and ground state.", "r²SCAN puts Cu's and Ag's filled d levels too high, so such a compound's gap is typically 0.6 to 1.1 eV too narrow, and can close."], "caution": "Some of these results are doubtful; see the notes after them.", "structure": {"cell": {"a": 5.63, "c": 9.646}, "sites": [["Ag", "2a", 0, 0, 0], ["Ag", "2c", 0, 0.5, 0.25], ["Be", "2b", 0, 0, 0.5], ["Si", "2d", 0, 0.5, 0.75], ["S", "8g", 0.1858, 0.25, 0.6232]], "relaxed_in": "r²SCAN", "starting_structure": "a calculated one from the Alexandria database"}, "values": {"conductivity_W_per_m_K": null}, "ground_state": {"method": "r²SCAN", "program": "dft", "energy_above_hull_meV_per_atom": 0, "magnetic_order": "none"}, "notes_on_the_results": {"notes": ["The conductivity isn't settled, since at 600 K the calculated widths of its phonons are on average 8.3% of their frequencies, and we trust this perturbation theory only up to 8%. The fitted force constants give no imaginary phonon.", "The solution itself came to 0.78 W/(m K), as a mean over directions. That and the figures below may be far off, and count as no values. In our tests, crystals that were too anharmonic mostly came out at 0.4 to 0.9 times their measured conductivities, but CuI at 4 times. The force constants were fitted to the forces in 178 randomly displaced supercells, with Born charges found by perturbation theory with r²SCAN.", "By direction, the solution came to 0.81 W/(m K) in the plane of a and b, and 0.71 along c.", "The heat capacity is 2.07 MJ/(m³ K). In displacements as large as classical thermal motion's, the cubic forces are 27% of the harmonic ones. The strongest bonds set that figure, which says little of a loosely held atom. Over all the modes, most of which carry little heat, the phonons' widths are on average 8.3% of their frequencies. Four-phonon collisions make 39% of the scattering of those that carry the heat.", "Half of the heat is carried by phonons below 44 cm⁻¹, and nine tenths below 244, in a spectrum that reaches 567 and whose widest gap runs from 399 to 472. Half is carried by free paths of over 2.2 nm, in modes that hold 2.5% of the heat capacity. Half is carried by phonons that are faster than 1.6 km/s, and half by those that live longer than 2.2 ps. These medians follow whichever modes still carry the heat, so more scattering can raise them.", "By frequency, in steps of 50 cm⁻¹ from zero, the shares of the heat are 55, 14, 7, 9, 6, 3, 1 and 1%, with 4% above 400. By branch, counted from the lowest at each wavevector, the first 6 carry 19, 24, 13, 4, 6 and 4%, and the other 18 together 31%.", "These are the 8 modes with the largest shares of the heat on this mesh of 1,210 wavevectors, each with its number of equivalent wavevectors, its frequency, speed and lifetime, and their joint share: branch 2 at q = (1/11, 0, 0), ×4, 15 cm⁻¹, 2.7 km/s, 28 ps, 6.1%; branch 3 at q = (1/11, 0, 0), ×4, 27 cm⁻¹, 4.7 km/s, 6.6 ps, 4.5%; branch 1 at q = (1/11, 0, 1/5), ×8, 17 cm⁻¹, 1.9 km/s, 14 ps, 3.2%; branch 3 at q = (0, 0, 1/5), ×2, 30 cm⁻¹, 3.7 km/s, 8.7 ps, 2.5%; branch 2 at q = (2/11, 0, 0), ×4, 28 cm⁻¹, 2.3 km/s, 15 ps, 1.9%; branch 1 at q = (1/11, 1/11, 1/5), ×8, 21 cm⁻¹, 1.9 km/s, 8.3 ps, 1.7%; branch 2 at q = (1/11, 0, 1/5), ×8, 22 cm⁻¹, 2.3 km/s, 3.9 ps, 1.3%; branch 3 at q = (1/11, 1/11, 0), ×4, 37 cm⁻¹, 3.2 km/s, 4.1 ps, 1.2%. The modes nearest Γ also stand for the longer waves that the mesh misses, so their shares, and those of the lowest frequencies, depend on the mesh. The four-phonon rates are sampled at random, so the lifetime and share of a mode that is scattered mostly that way can be far off.", "It would be 55% higher without four-phonon scattering, the same with one isotope of each element, and 1% lower by relaxation times, which treat every collision as resisting the flow. Tunnelling between modes gives 38% of it, or 0.30 W/(m K), which is left out of the shares of the heat above. Our own correction for the longest sound waves, which phono3py's mesh samples poorly, gives 6% of the conductivity. In grains of 100 nm, whose walls scatter every phonon, it is 0.73 W/(m K), or 94% as much. Of the heat in those grains, tunnelling aside, half is carried below 49 cm⁻¹ and nine tenths below 253, and the lowest three branches carry 51%. With the bulk crystal's tunnelling, the conductivity within such a grain is 0.76 W/(m K) along a, 0.76 along b and 0.68 along c. Tunnelling isn't calculated again for the mean values without four-phonon scattering, with one isotope of each element and in grains, but is held at 0.30 W/(m K).", "By the fitted force constants, the lowest optical mode at Γ is 40 cm⁻¹, moving the atoms mostly perpendicular to c, with 84% of its kinetic energy on Ag (44% on Ag2 and 41% on Ag1) and 15% on S; and the lowest mode of the waves that double the cell, at q = (1/2, 0, 1/2), is 36 cm⁻¹, with 79% of its kinetic energy on Ag (40% on Ag1 and 39% on Ag2) and 18% on S. Under 40 cm⁻¹ the fit can be off by tens of cm⁻¹, and can hide a weak instability.", "At 600 K its phonons are strongly damped. Heat then also shifts their frequencies, which is left out, and can change the value by a third or more.", "A separate calculation of its harmonic spectrum, by frozen waves, found no imaginary mode at its own wavevectors."]}, "run_times": {"this_property": ["Drawing of randomly displaced supercells: 2 s on 4 vCPUs (AMD EPYC).", "r²SCAN single point, 66 runs: from 7 s (40 atoms, 9 k-points) to 19 s (40 atoms, 16 k-points) on 16 vCPUs (AMD EPYC), summing to 11 min.", "r²SCAN single point, 116 runs: from 8 s (24 atoms, 12 k-points) to 33 s (40 atoms, 2×2×2 k-mesh) on 4 vCPUs (AMD EPYC), summing to 35 min.", "r²SCAN DFPT permittivity and Born charges with their ground state (8 atoms, 5×5×5 k-mesh, further k-points of its own for the field's response): 11 s on 16 vCPUs (AMD EPYC).", "phono3py and FourPhonon, phonon Boltzmann transport with three-phonon scattering and randomly sampled four-phonon processes, after a fit of force constants to given forces (8 atoms, 1,210 three-phonon q-points): 2.6 min on 16 vCPUs (Intel Xeon).", "Together these used 6.1 vCPU-hours."]}}